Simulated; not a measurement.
{"formula": "Sc2Ta4Sn3C3", "space_group": "C2/c", "property": "orbital make-up of the electronic states", "method": {"name": "r²SCAN, with Löwdin's projections of the states", "program": "our DFT code", "known_error": "In our tests on 61 crystals, our DFT code and VASP agreed within 0.05 eV on a centre and 1 point on a share nine times in ten, but another choice of orbitals often changes a share by 10 to 60% of itself, and typically moves a centre by 0.1 eV, or by 0.3 for an early metal's d and 0.7 for a metal's p."}, "notes": ["Our DFT code projects the states on free atoms' orbitals, made orthogonal by Löwdin's method, and our own script averages over energy, so counts and shares are approximate.", "A shell's centre is the mean energy of the middle 80% of its filled states, over all its element's atoms, and its marks are the means around their 10% and 90% points. Its count includes its share of the bonds, so a formally empty shell has one too.", "Energies are from the Fermi level, and states are counted down to −17 eV. A shell may have gaps between its marks, so its centre is a mean and needn't be a level. Weight in a distant band can pull a mark far out, and the centre too.", "Densities of states are of both spins, and are converged to about 5%, except beside narrow peaks and in dips. Those at the Fermi level are averaged over about 0.1 eV, so beside a steep edge they take in its tail.", "The rest of the states lies in shells that aren't named, such as most elements' outer s, or in no orbital, as between the atoms. Most metals' empty p shells aren't projected on, so their neighbours' counts and shares take in part of that weight.", "The d shell of Sc is wide enough to take in part of the neighbours' states, so its weight in the filled states and at the Fermi level can be too high.", "These states are calculated without spin–orbit coupling, which would split Sn 5p and Ta 5d."], "structure": {"cell": {"a": 9.74, "b": 5.624, "c": 14.503, "beta": 103.06}, "sites": [["Sc", "8f", 0.0483, 0.0797, 0.9082], ["Ta", "8f", 0.1101, 0.4074, 0.0805], ["Ta", "8f", 0.2277, 0.4207, 0.4195], ["Sn", "4e", 0, 0.5647, 0.25], ["Sn", "8f", 0.1763, 0.0918, 0.252], ["C", "4c", 0.25, 0.25, 0], ["C", "8f", 0.086, 0.2573, 0.5]], "relaxed_in": "r²SCAN", "starting_structure": "a calculated one from the Open Quantum Materials Database"}, "values": {"filled_shells": {"Sc 3d": {"electrons_per_atom": 2.0, "centre_eV": -2.88, "lower_mark_eV": null, "upper_mark_eV": -0.5}, "Ta 5d": {"electrons_per_atom": 3.9, "centre_eV": -3.46, "lower_mark_eV": null, "upper_mark_eV": -0.7}, "Sn 5s": {"electrons_per_atom": 1.4, "centre_eV": -8.05, "lower_mark_eV": -10.8, "upper_mark_eV": -3.6}, "Sn 5p": {"electrons_per_atom": 2.8, "centre_eV": -3.78, "lower_mark_eV": null, "upper_mark_eV": -1.4}, "C 2p": {"electrons_per_atom": 3.3, "centre_eV": -4.49, "lower_mark_eV": -6.1, "upper_mark_eV": -3.0}}, "states_at_the_fermi_level_per_eV_per_atom": 0.41, "mean_states_per_eV_per_atom_in_ranges_from_the_fermi_level": {"−1.5 to 0 eV": 0.32, "−0.3 to 0 eV": 0.4, "0 to 0.3 eV": 0.43, "0 to 1.5 eV": 0.5}, "shares_at_the_fermi_level_percent": {"Ta 5d": 57, "Sc 3d": 18, "Sn 5p": 13, "C 2p": 5, "Sn 5s": 2, "the rest": 5}, "states_at_the_fermi_level_per_eV_per_atom_of_its_element": {"Sc 3d": 0.45, "Ta 5d": 0.7, "Sn 5s": 0.04, "Sn 5p": 0.22, "C 2p": 0.079}}, "ground_state": {"method": "r²SCAN", "program": "our DFT code", "energy_above_hull_meV_per_atom": 60, "magnetic_order": "none"}, "notes_on_the_results": {"notes": ["Part of Sc 3d lies far down, among the s bands, which pull its lower mark down to −8.0 eV, so that isn't given as a value.", "Part of Ta 5d lies far down, among the s bands, which pull its lower mark down to −8.3 eV, so that isn't given as a value.", "Part of Sn 5p lies far down, among the s bands, which pull its lower mark down to −8.3 eV, so that isn't given as a value.", "Within 1.5 eV of the Fermi level the density of states, per eV and atom and averaged over about 0.1 eV, is highest (0.57) at the upper end of that range. Within 1.5 eV of the Fermi level it is lowest (0.26) at −0.95 eV."]}, "run_times": {"this_property": ["Our DFT code, r²SCAN single point with density of states (24 atoms, 8×8×8 k-mesh, 14×14×14 k-mesh for the density of states): 4.8 min on 16 vCPUs (AMD EPYC)."]}}